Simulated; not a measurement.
{"formula": "CaSn", "space_group": "Cmcm", "property": "Bader charges", "method": {"name": "r²SCAN, with Bader's analysis of the density", "program": "our DFT code", "known_error": "In our tests on over 100 crystals, our DFT code's and VASP's mean charges of an element differed by 0.01 e in the median, and by about 0.3 e at most, in perchlorates, where our DFT code's match a calculation with all the electrons."}, "notes": ["A Bader charge is not an oxidation state: in a salt it's usually smaller, and in an alloy it also counts how the atoms share the space.", "Our own script averages the atoms' charges, and gives any maximum of the density on a bond between two like atoms of a non-metal or metalloid to those atoms.", "Electrons between the atoms, as in an electride, count as an atom's unless the density has a maximum there.", "The values leave out spin–orbit coupling.", "The remaining notes are on the crystal's structure and ground state.", "A crystal with this formula and space group has been made, but this one began from another, predicted structure, and needn't have the same arrangement of atoms."], "caution": "The crystal's structure or ground state is in some doubt; see the notes after the results.", "structure": {"cell": {"a": 4.823, "b": 14.325, "c": 7.018}, "sites": [["Ca", "4c", 0, 0.0403, 0.25], ["Ca", "4c", 0, 0.7777, 0.25], ["Sn", "8f", 0, 0.3978, 0.0425]], "relaxed_in": "r²SCAN", "starting_structure": "a calculated one from the Alexandria database"}, "values": {"mean_charges_e": {"Ca": 1.36, "Sn": -1.36}, "mean_basin_volumes_Å3": {"Ca": 16.2, "Sn": 44.4}}, "ground_state": {"method": "r²SCAN", "program": "our DFT code", "energy_above_hull_meV_per_atom": 10, "magnetic_order": "none"}, "notes_on_the_results": {"notes": ["The remaining notes are on the crystal's structure and ground state.", "The crystal lies 10 meV per atom above another structure of this formula, one from the Materials Project in space group Cmcm too but with its atoms arranged differently."]}, "run_times": {"this_property": ["Our DFT code, r²SCAN single point with Bader charges (8 atoms, 360 k-points): 21 s on 4 vCPUs (AMD EPYC)."]}}